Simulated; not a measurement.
{"material": "amorphous Si₉₂B₈ oxynitride with 7% N", "family": "silicate glasses and oxynitrides", "design": {"base": "Si", "second": "B", "second_percent": 8, "third": null, "third_percent": 0, "fourth": null, "fourth_percent": 0, "nitrogen": 7}, "nominal_atomic_percent": {"B": 2.76, "N": 4.58, "O": 60.86, "Si": 31.79}, "method": "One cell of this glass, which learned potentials quenched from the melt and DFT then relaxed. One cell's values scatter about the glass's. Springs kept the hot anions from pairing. So fast a quench leaves more disorder than a real glass has, and the composition may really crystallise or unmix. VASP then calculated the cells in r²SCAN+rVV10 at one k-point, without spin. A cell counts as relaxed if no force is over 0.15 eV/Å. A learned potential proposes how the ions follow a strain or a field, and directions in which it slides are pinned. That can leave one cell's modulus a fifth too high. The moduli are Voigt's averages, an upper bound. Neighbours are counted within 1.32 times the cation's usual distance to its three nearest anions, and their means are over the cations. The mean bond length averages each kind of bond's median. The formation energy is from the elements' crystals and molecules, whose runs had their own cutoff and k-meshes, with no correction. The electrons' responses are plain r²SCAN's. The spectrum is of independent electrons on a finer mesh, with the empty bands raised by HSE06's shift. Tauc's line is fitted where α is 30,000 to 200,000 per cm, and no gap is given where it ends well below the cells' lowest transitions. The index is at 633 nm, from ε∞ in a finite field, with that spectrum's dispersion.", "check_against_measurements": {"summary": "Against measurements on dense films and bulk glasses of oxides and oxynitrides, this method's mean error, and its root-mean-square error in a change, were: density 1% low and 5% (45 cases); Young's modulus 18% low and 21% (29 cases); index 1% high and 3% (34 cases); dielectric constant κ 3% low and 37% (76 cases); Tauc gap 13% low and 23% (31 cases, and 1 with no value). Over amorphous materials of all sorts, they were 1% high and 2% for 50 bond lengths, and 1% high and 13% for 53 coordination numbers. No formation energy or thermal conductivity was compared.", "properties": {"density": {"bar": "met", "least_change_taken_as_resolved": "12%"}, "Young's modulus": {"bar": "missed, with an error in a change of 21% (23% among films), against a bar of 11% and 64% for predicting no change", "least_change_taken_as_resolved": "26%"}, "refractive index": {"bar": "missed, with an error in a change of 4.1% among films, against a bar of 3.5% and 19% for predicting no change", "least_change_taken_as_resolved": "7%"}, "dielectric constant κ": {"bar": "missed, with an error in a change of 37% (45% among films), against a bar of 15% and 90% for predicting no change", "least_change_taken_as_resolved": "57%"}, "Tauc gap": {"bar": "missed, with an error in a change of 23%, against a bar of 9% and 39% for predicting no change", "least_change_taken_as_resolved": "26%"}, "mean bond length": {"bar": "missed, with an error in a change of 2.7% among films, against a bar of 2% and 22% for predicting no change", "least_change_taken_as_resolved": "4%"}, "mean coordination number": {"bar": "missed, with an error in a change of 13% (15% among films), against a bar of 10% and 69% for predicting no change", "least_change_taken_as_resolved": "17%"}}}, "atoms_in_the_cell": {"B": 3, "N": 5, "O": 61, "Si": 32}, "density_g_per_cm3": 2.123, "youngs_modulus_gpa": 73.48, "mean_coordination": 3.914, "mean_bond_length_angstrom": 1.616, "formation_energy_ev_per_atom": -2.731, "bulk_modulus_gpa": 47.523, "shear_modulus_gpa": 29.574, "failures": [], "structure_from_the_learned_potential": {"cubic_cell_side_angstrom": 11.596, "positions_angstrom": {"B": [[3.129, 4.617, 9.933], [3.45, 11.313, 6.517], [11.586, 8.987, 1.219]], "N": [[3.024, 10.32, 7.476], [1.148, 9.575, 0.753], [4.922, 2.149, 4.966], [4.957, 11.445, 6.623], [6.918, 4.305, 4.98]], "O": [[8.395, 8.752, 0.06], [8.614, 8.0, 9.265], [1.946, 10.565, 9.934], [3.009, 0.988, 3.115], [7.51, 1.431, 1.788], [6.346, 6.969, 10.6], [2.747, 0.446, 5.628], [4.959, 5.321, 0.748], [7.809, 9.555, 2.383], [11.366, 7.598, 1.384], [3.234, 4.172, 7.001], [10.031, 10.277, 10.142], [6.442, 7.491, 1.49], [6.043, 9.816, 0.249], [5.923, 2.921, 0.274], [10.05, 1.357, 9.636], [11.549, 3.856, 3.718], [0.248, 0.354, 11.218], [7.577, 5.24, 0.559], [2.566, 3.899, 10.925], [9.332, 11.54, 3.038], [10.795, 8.06, 6.159], [2.618, 0.398, 0.533], [2.345, 2.875, 4.851], [9.935, 2.402, 2.236], [1.424, 6.824, 7.31], [8.353, 4.933, 6.803], [5.66, 3.739, 2.714], [8.139, 5.403, 9.575], [2.847, 8.249, 9.029], [7.514, 10.264, 9.654], [4.664, 2.117, 7.755], [9.314, 3.552, 10.919], [4.21, 4.745, 4.635], [6.483, 0.632, 10.928], [10.471, 9.748, 1.603], [0.47, 8.978, 8.244], [10.434, 5.036, 1.769], [4.311, 4.147, 9.437], [6.654, 6.813, 8.058], [5.019, 10.547, 9.4], [5.036, 0.746, 1.505], [5.472, 8.924, 7.263], [10.84, 4.724, 6.044], [1.661, 5.319, 5.106], [8.737, 6.727, 4.91], [5.946, 4.302, 7.474], [2.553, 5.708, 9.377], [7.043, 2.073, 6.638], [3.578, 2.889, 1.429], [9.795, 8.959, 3.98], [0.735, 5.544, 0.043], [10.558, 6.383, 8.041], [11.162, 6.518, 4.12], [10.001, 3.687, 8.331], [6.237, 6.848, 5.658], [0.204, 3.333, 10.165], [4.088, 6.689, 7.316], [9.854, 6.22, 11.236], [0.637, 3.197, 1.184], [9.37, 0.477, 0.408]], "Si": [[5.429, 3.712, 4.287], [8.746, 5.059, 11.049], [8.72, 9.335, 10.183], [5.542, 7.345, 7.059], [6.288, 6.235, 0.469], [6.208, 10.71, 10.485], [4.735, 10.24, 7.839], [11.596, 7.595, 7.484], [2.857, 4.3, 5.416], [10.027, 4.99, 7.398], [1.508, 10.933, 11.489], [11.025, 3.585, 2.215], [10.135, 7.604, 4.753], [9.37, 9.931, 2.74], [7.132, 8.915, 1.067], [3.491, 1.235, 1.587], [10.337, 0.176, 10.749], [4.498, 3.705, 7.918], [9.083, 1.073, 1.884], [2.753, 6.844, 8.249], [7.134, 3.695, 6.573], [11.031, 6.191, 0.758], [3.268, 1.58, 4.58], [7.505, 5.871, 5.423], [1.977, 9.594, 8.668], [10.296, 2.943, 9.759], [4.95, 3.757, 1.253], [1.029, 3.976, 11.404], [0.107, 5.105, 4.716], [6.292, 1.408, 0.731], [7.459, 6.86, 9.409], [5.465, 1.457, 6.478]]}}, "structure_relaxed_by_dft": {"cubic_cell_side_angstrom": 11.565, "positions_angstrom": {"B": [[3.138, 4.614, 9.923], [3.434, 11.295, 6.508], [0.02, 8.964, 1.19]], "N": [[3.01, 10.292, 7.454], [1.178, 9.468, 0.678], [4.92, 2.144, 4.948], [4.947, 11.419, 6.618], [6.916, 4.293, 4.962]], "O": [[8.367, 8.696, 0.052], [8.612, 7.956, 9.222], [1.912, 10.607, 9.882], [3.003, 0.98, 3.114], [7.478, 1.452, 1.784], [6.317, 6.945, 10.531], [2.737, 0.477, 5.632], [4.912, 5.314, 0.712], [7.804, 9.524, 2.376], [11.275, 7.579, 1.41], [3.219, 4.168, 6.997], [10.013, 10.229, 10.117], [6.413, 7.464, 1.475], [6.033, 9.799, 0.256], [5.893, 2.926, 0.256], [10.027, 1.325, 9.607], [11.516, 3.844, 3.72], [0.227, 0.349, 11.248], [7.536, 5.225, 0.544], [2.563, 3.873, 10.894], [9.301, 11.514, 3.032], [10.76, 8.011, 6.16], [2.602, 0.381, 0.539], [2.35, 2.895, 4.82], [9.913, 2.383, 2.221], [1.42, 6.8, 7.318], [8.348, 4.917, 6.784], [5.636, 3.762, 2.694], [8.107, 5.359, 9.532], [2.843, 8.256, 9.023], [7.49, 10.208, 9.623], [4.663, 2.116, 7.736], [9.266, 3.51, 10.893], [4.221, 4.75, 4.642], [6.48, 0.637, 10.884], [10.467, 9.749, 1.586], [0.456, 8.954, 8.247], [10.39, 5.005, 1.757], [4.324, 4.154, 9.42], [6.674, 6.792, 7.98], [4.991, 10.518, 9.385], [5.018, 0.75, 1.488], [5.463, 8.904, 7.25], [10.832, 4.721, 6.047], [1.667, 5.332, 5.091], [8.706, 6.727, 4.889], [5.931, 4.305, 7.437], [2.569, 5.722, 9.393], [7.043, 2.072, 6.634], [3.553, 2.881, 1.433], [9.79, 8.95, 3.976], [0.74, 5.529, 0.067], [10.529, 6.353, 8.057], [11.129, 6.5, 4.1], [9.968, 3.649, 8.306], [6.195, 6.84, 5.602], [0.193, 3.325, 10.149], [4.078, 6.677, 7.313], [9.833, 6.175, 11.183], [0.652, 3.182, 1.199], [9.298, 0.453, 0.399]], "Si": [[5.425, 3.707, 4.271], [8.711, 5.024, 11.012], [8.707, 9.285, 10.148], [5.526, 7.327, 7.017], [6.246, 6.223, 0.441], [6.194, 10.679, 10.454], [4.715, 10.214, 7.821], [11.558, 7.568, 7.494], [2.86, 4.313, 5.41], [10.0, 4.967, 7.393], [1.491, 10.873, 11.472], [10.998, 3.567, 2.217], [10.114, 7.59, 4.739], [9.368, 9.907, 2.724], [7.114, 8.884, 1.069], [3.469, 1.225, 1.58], [10.304, 0.156, 10.736], [4.493, 3.703, 7.902], [9.044, 1.067, 1.875], [2.75, 6.845, 8.253], [7.131, 3.693, 6.556], [10.992, 6.176, 0.762], [3.264, 1.591, 4.569], [7.472, 5.868, 5.38], [1.958, 9.592, 8.659], [10.261, 2.911, 9.735], [4.917, 3.758, 1.238], [1.032, 3.96, 11.384], [0.116, 5.1, 4.71], [6.272, 1.416, 0.716], [7.445, 6.824, 9.351], [5.469, 1.454, 6.462]]}}, "run_times": ["melt and quench on the learned potential PET-MAD-S 1.6 (with VASP's single points, to correct its pressure), 6 runs (99 to 101 atoms): 9,198 to 9,739 s each on 4 vCPUs (AMD EPYC).", "r²SCAN+rVV10 relaxation in VASP, 6 runs (99 to 101 atoms): 228 to 748 s each on 16 vCPUs (AMD EPYC, Intel Xeon).", "r²SCAN response to a field in VASP, 4 runs (99 to 101 atoms): 1,041 to 1,917 s each on 16 vCPUs (AMD EPYC).", "r²SCAN response to a field in VASP (again, by damped steps, as the Born charges had missed their sum rule), 2 runs (101 atoms): 858 to 2,435 s each on 16 vCPUs (AMD EPYC, Intel Xeon).", "r²SCAN+rVV10 force constants in VASP, 4 runs (99 to 101 atoms): 668 to 848 s each on 16 vCPUs (AMD EPYC).", "r²SCAN+rVV10 elastic constants in VASP, 6 runs (99 to 101 atoms): 670 to 1,989 s each on 16 vCPUs (AMD EPYC, Intel Xeon).", "HSE06 levels in VASP, 4 runs (99 to 101 atoms): 126 to 182 s each on 16 vCPUs (AMD EPYC).", "r²SCAN optical spectrum in VASP, 4 runs (99 to 101 atoms): 372 to 577 s each on 16 vCPUs (AMD EPYC, Intel Xeon)."]}